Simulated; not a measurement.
{"series": "Knocking Zn off bare wurtzite ZnO(10-10), from atom 112", "what_changes": "the kick's angle from the normal, at one azimuth", "about": "These values are gathered from the members' own records, and the series may have further members that aren't given here. A pair of members is compared in the methods that have both. The methods disagree on it if two put it in opposite orders, each by more than any stated margin, and it's otherwise too close to tell if one is within that margin. Signs are counted likewise. A percentage is null where the mean size is within the margin. Agreement between methods doesn't show that they're right.", "quantities": [{"quantity": "the least kick that takes it off, in eV", "methods_and_checks": ["Molecular dynamics in r²SCAN in VASP, on few k-points, with each threshold found to within 3%. Where surfaces are compared, each has one site, chosen for its few bonds to the host, and beside a foreign atom if any is. It needn't be the easiest site. A group's atoms all get the same velocity, and the threshold for a recoil of just one of them could be quite different. A sample was searched again in other functionals. Three thresholds in r²SCAN were checked against electron-beam damage. A threshold's largest part is the energy to free an atom, which was checked by 24 elements' cohesive energies, without zero-point or spin–orbit terms. In r²SCAN those are a mean of 0.36 eV (6%) off, and the differences between elements 0.51 eV (25%), of which 94% have the right sign. The three thresholds meet the marks that were set beforehand, and those differences miss theirs, of 20%. Neither check has a surface of this sort, so it's unchecked."], "members": [{"member": "0°", "r²SCAN": 9.59}, {"member": "25°", "r²SCAN": 9.42}, {"member": "50°", "note": "It probably has to squeeze past another atom. Its own record lists doubts.", "r²SCAN": 10.5}]}, {"quantity": "the frozen removal energy, in eV", "methods_and_checks": ["In VASP, on few k-points. The energy to take the kicked atoms far away with every atom frozen, theirs and the slab's, as single points on the r²SCAN structure. The slab and the free atoms are each neutral, and each the lowest that a few starting spins led to. The other methods start from r²SCAN's electronic states, and only rVV10 has long-range dispersion. Nothing relaxes, so it's more than a desorption energy. It can't be measured."], "members": [{"member": "0°", "r²SCAN": 6.45, "r²SCAN+rVV10": 6.67, "PBEsol": 6.28, "RPBE": 4.79, "HSE06": 6.75}, {"member": "25°", "r²SCAN": 6.45, "r²SCAN+rVV10": 6.67, "PBEsol": 6.28, "RPBE": 4.79, "HSE06": 6.75}, {"member": "50°", "note": "Its own record lists doubts.", "r²SCAN": 6.45, "r²SCAN+rVV10": 6.67, "PBEsol": 6.28, "RPBE": 4.79, "HSE06": 6.75}], "agreement": {"margin": 0.1, "all methods": {"on_each_member's_sign": {"agree": 3, "disagree": 0}, "on_each_pair's_order": {"agree": 0, "disagree": 0, "too_close_to_tell": 3}}, "r²SCAN+rVV10 against r²SCAN": {"on_each_member's_sign": {"agree": 3, "disagree": 0}, "on_each_pair's_order": {"agree": 0, "disagree": 0, "too_close_to_tell": 3}, "mean_difference": 0.22, "mean_absolute_difference_as_percent_of_the_mean_size": 3.4, "mean_absolute_difference_in_changes_between_members_as_percent_of_their_mean_size": null}, "PBEsol against r²SCAN": {"on_each_member's_sign": {"agree": 3, "disagree": 0}, "on_each_pair's_order": {"agree": 0, "disagree": 0, "too_close_to_tell": 3}, "mean_difference": -0.17, "mean_absolute_difference_as_percent_of_the_mean_size": 2.6, "mean_absolute_difference_in_changes_between_members_as_percent_of_their_mean_size": null}, "RPBE against r²SCAN": {"on_each_member's_sign": {"agree": 3, "disagree": 0}, "on_each_pair's_order": {"agree": 0, "disagree": 0, "too_close_to_tell": 3}, "mean_difference": -1.66, "mean_absolute_difference_as_percent_of_the_mean_size": 25.7, "mean_absolute_difference_in_changes_between_members_as_percent_of_their_mean_size": null}, "HSE06 against r²SCAN": {"on_each_member's_sign": {"agree": 3, "disagree": 0}, "on_each_pair's_order": {"agree": 0, "disagree": 0, "too_close_to_tell": 3}, "mean_difference": 0.3, "mean_absolute_difference_as_percent_of_the_mean_size": 4.7, "mean_absolute_difference_in_changes_between_members_as_percent_of_their_mean_size": null}}}]}